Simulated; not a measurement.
{"formula": "MgZnSe2", "space_group": "P-4m2", "property": "phonon spectrum", "method": {"name": "harmonic phonons by finite displacements in r²SCAN+rVV10", "program": "The DFT code for the forces and phonopy 4.13 for the interpolation, with our own scripts for the force constants and sums", "known_error": "In our tests of r²SCAN on insulators without moments, the highest optical frequency at Γ, without any longitudinal shift, was typically 1.3% from the measured one (91 crystals) and the entropy at 298 K 1.2% (62), with nine in ten within about 6 and 4%, but one soft polar mode was 30% too low."}, "notes": ["The force constants are from frozen waves at 10 distinct wavevectors, on a superlattice that is at least 16 Å across.", "The LO–TO splitting is from Born charges and ε∞ found by perturbation theory with r²SCAN.", "The optical frequencies at Γ are without the shift of the longitudinal modes.", "The sums over the modes are given whether or not the crystal survives to each temperature, and leave out anharmonicity and thermal expansion.", "An instability between the calculated wavevectors could be missed, as could a weak one to a uniform strain.", "The Debye temperature is that of a Debye spectrum with the same mean frequency, and can lie far from the usual one, which rests on the sound waves.", "The dispersion's lines are in the reciprocal axes of the conventional cell, and run from Γ up to the wave that doubles the primitive cell. A point with * is interpolated, which is least sure for the lowest branches, and can make a real mode imaginary. At ζ = 0 the longitudinal modes have their shift for that direction.", "The remaining notes are on the crystal's structure and ground state.", "The gap in r²SCAN+rVV10 is typically 20 to 30% too narrow, by our tests."], "caution": "The crystal's structure or ground state is in some doubt; see the notes after the results.", "structure": {"cell": {"a": 4.08, "c": 5.817}, "sites": [["Mg", "1a", 0, 0, 0], ["Zn", "1c", 0.5, 0.5, 0.5], ["Se", "2g", 0, 0.5, 0.2629]], "relaxed_in": "r²SCAN+rVV10", "starting_structure": "an ordered model of a disordered alloy, made by putting other elements into a structure from the Materials Project or the Crystallography Open Database and relaxing it with the learned potential PET-OMat"}, "values": {"has_imaginary_modes": false, "highest_frequency_cm-1": 351, "optical_frequencies_at_gamma_cm-1": [74, 74, 186, 198, 198, 199, 285, 285, 311], "highest_longitudinal_frequency_at_gamma_cm-1": 351, "frequencies_at_zone_boundary_cm-1": {"R": [49, 54, 56, 58, 170, 176, 197, 199, 203, 285, 301, 309], "Z": [50, 50, 72, 72, 104, 132, 196, 196, 231, 283, 283, 350], "X": [55, 66, 85, 102, 141, 154, 196, 199, 212, 283, 301, 306], "M": [68, 78, 78, 80, 182, 185, 196, 199, 199, 290, 305, 305], "A": [78, 101, 101, 102, 168, 175, 191, 191, 206, 293, 293, 293]}, "dispersion_cm-1": {"(ζ, 0, 0)": {"ζ = 0": [0, 0, 0, 74, 75, 186, 198, 199, 217, 285, 311, 320], "ζ = 1/8*": [16, 27, 47, 74, 86, 183, 197, 198, 219, 285, 308, 319], "ζ = 1/4*": [32, 54, 73, 84, 105, 176, 194, 197, 218, 285, 303, 314], "ζ = 3/8*": [47, 69, 75, 102, 125, 166, 196, 196, 215, 284, 301, 309], "ζ = 1/2": [55, 66, 85, 102, 141, 154, 196, 199, 212, 283, 301, 306]}, "(ζ, ζ, 0)": {"ζ = 0": [0, 0, 0, 74, 75, 186, 198, 199, 217, 285, 311, 320], "ζ = 1/8*": [32, 35, 60, 85, 87, 180, 194, 198, 220, 285, 305, 318], "ζ = 1/4": [60, 63, 88, 101, 121, 173, 187, 198, 220, 287, 296, 314], "ζ = 3/8*": [70, 76, 84, 89, 161, 177, 191, 199, 212, 291, 298, 309], "ζ = 1/2": [68, 78, 78, 80, 182, 185, 196, 199, 199, 290, 305, 305]}, "(0, 0, ζ)": {"ζ = 0": [0, 0, 0, 74, 74, 186, 198, 198, 217, 285, 285, 351], "ζ = 1/8*": [16, 16, 32, 75, 75, 180, 198, 198, 221, 285, 285, 350], "ζ = 1/4*": [31, 31, 62, 75, 75, 164, 197, 197, 227, 284, 284, 350], "ζ = 3/8*": [44, 44, 74, 74, 88, 145, 197, 197, 230, 283, 283, 350], "ζ = 1/2": [50, 50, 72, 72, 104, 132, 196, 196, 231, 283, 283, 350]}}, "density_of_states": {"bin_width_cm-1": 20, "percent_of_modes": [0, 1, 6, 15, 9, 3, 2, 5, 8, 15, 10, 1, 0, 0, 16, 8, 1, 0]}, "mean_frequency_cm-1": 174, "mean_frequency_by_element_cm-1": {"Mg": 259, "Zn": 142, "Se": 148}, "debye_temperature_of_the_mean_frequency_K": 335, "widest_gap_cm-1": 52, "branch_groups": [{"branches": 9, "range_cm-1": [0, 231], "kinetic_energy_percent": {"Se": 61, "Zn": 33}}, {"branches": 3, "range_cm-1": [283, 351], "kinetic_energy_percent": {"Mg": 81, "Se": 18}}], "zero_point_energy_meV_per_atom": 32.4, "vibrational_free_energy_meV_per_atom": {"50 K": 32, "100 K": 27, "200 K": 7, "298 K": -23, "600 K": -159, "1000 K": -399}, "vibrational_entropy_J_per_K_mol_atoms": {"50 K": 4.5, "100 K": 12.3, "200 K": 25.2, "298 K": 34.2, "600 K": 51.0, "1000 K": 63.6}, "isochoric_heat_capacity_J_per_K_mol_atoms": {"50 K": 7.7, "100 K": 15.2, "200 K": 21.4, "298 K": 23.2, "600 K": 24.5, "1000 K": 24.8}, "isochoric_specific_heat_at_298_K_J_per_g_K": 0.375, "mean_on_site_force_constant_N_per_m": {"Mg": 106, "Zn": 94, "Se": 127}, "rms_displacement_along_one_axis_at_298_K_Å": {"Mg": 0.12, "Zn": 0.121, "Se": 0.108}, "rms_displacement_along_one_axis_at_0_K_Å": {"Mg": 0.06, "Zn": 0.05, "Se": 0.044}, "rms_displacement_by_axis_at_298_K_Å": {"Mg": {"c": 0.118, "perpendicular to c": 0.12}, "Zn": {"c": 0.123, "perpendicular to c": 0.12}, "Se": {"c": 0.107, "perpendicular to c": 0.108}}}, "ground_state": {"method": "r²SCAN+rVV10", "program": "dft", "energy_above_hull_meV_per_atom": 30, "magnetic_order": "none"}, "notes_on_the_results": {"notes": ["The zone's boundary is listed only where a wave doubles the cell. The softest mode there has 50% of its kinetic energy on Zn and 50% on Se, and moves the atoms mostly perpendicular to c. Zn moves furthest.", "The remaining notes are on the crystal's structure and ground state.", "Another structure of this formula, one from Alexandria in space group Pna2_1, lies 6 meV per atom below the crystal."]}, "run_times": {"this_property": ["r²SCAN+rVV10 single point, 23 runs: from 6 s (4 atoms, 256 k-points) to 27 s (8 atoms, 128 k-points) on 4 vCPUs (AMD EPYC), summing to 8.3 min.", "r²SCAN+rVV10 single point, 21 runs (16 atoms, 64 k-points): 12 to 18 s each on 16 vCPUs (AMD EPYC), summing to 5.0 min.", "r²SCAN DFPT permittivity and Born charges with their ground state (4 atoms, 150 k-points, further k-points of its own for the field's response): 29 s on 4 vCPUs (AMD EPYC).", "phonopy, phonon spectrum and thermal properties from given force constants (4 atoms): 2 s on 4 vCPUs (AMD EPYC).", "phonopy, phonon density of states from given force constants (4 atoms): 2 s on 4 vCPUs (Intel Xeon).", "phonopy, phonon dispersion from given force constants (4 atoms): 1 s on 4 vCPUs (Intel Xeon).", "Together these used 1.9 vCPU-hours."]}}